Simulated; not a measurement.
{"formula": "Zr3VFe4", "space_group": "P4/mmm", "property": "magnetocrystalline anisotropy and orbital moments", "method": {"name": "r²SCAN with spin–orbit coupling, in the projected form, by second variation, summed by tetrahedra", "program": "dft", "known_error": "On 20 ferromagnetic metals in our tests, given their measured structures and orders, it had the measured easy direction for 16 and the anisotropy constant within a factor of two for 10, but another order can reverse its sign. r²SCAN has no unique form for spins that can tilt. On 60 random magnets with small cells, in the DFT code but with smearing, older PAW data and coarser k-meshes, the spin–orbit part in its multicollinear form, which we trust less, differed from the projected form's by a median of 21%, and had the other sign for 6. In the projected form, second variation came within 10% of self-consistent runs for 56 of the 58 of those that had both."}, "notes": ["The anisotropy is for 0 K, and includes the dipolar energy. We haven't tested the orbital moments against measurements.", "The remaining notes are on the crystal's structure and ground state.", "r²SCAN puts the magnetic metals Cr, Fe and Co too low in energy beside many of their compounds, so one that has been made can seem unstable, most of all where that element is among its competing phases.", "r²SCAN can give a metal moments that are too large, or that the real one lacks, and can choose the wrong order."], "caution": "The crystal's structure or ground state is in some doubt; see the notes after the results.", "values": {"anisotropy_constant_MJ_per_m3": -0.4, "anisotropy_energy_meV_per_magnetic_atom": -0.064, "easy_plane_at_right_angles_to": "c", "direction_is_clear_of_the_k_point_error": true, "field_that_turns_it_out_of_the_plane_T": 3.5, "spin_magnetisation_T": 0.29, "orbital_moments_μB": {"spins along c": {"Zr1": -0.021, "Zr2": -0.025, "V": -0.026, "Fe1": 0.043, "Fe2": 0.051}, "spins along a": {"Zr1": -0.021, "Zr2": -0.023, "V": -0.034, "Fe1": 0.047, "Fe2": 0.06}}}, "structure": {"cell": {"a": 3.151, "c": 12.71}, "sites": [["Zr", "1a", 0, 0, 0], ["Zr", "2g", 0, 0, 0.2542], ["V", "1b", 0, 0, 0.5], ["Fe", "2h", 0.5, 0.5, 0.1293], ["Fe", "2h", 0.5, 0.5, 0.3923]], "relaxed_in": "r²SCAN", "starting_structure": "a guess, made by putting other elements into a known structure and scaling its cell"}, "ground_state": {"method": "r²SCAN", "program": "dft", "energy_above_hull_meV_per_atom": 142, "magnetic_order": "ferrimagnetic", "kind_of_order_is_decided_in_this_method": false}, "notes_on_the_results": {"notes": ["In the calculated order, spins are opposed in all of the Fe2–V pairs at 2.61 Å and in none of the Fe2–Fe2 pairs at 2.74 Å. An element's sites are numbered as they come in the structure. The real crystal's pattern can be another.", "Spin–orbit coupling is added to the collinear state by second variation. In r²SCAN the spin moments within atomic spheres are Zr1 −0.51, Zr2 −0.53, V −1.81, Fe1 1.76, Fe2 2.52 μB. The magnetic atoms are taken to be those of V, Fe1 and Fe2.", "The spins lie in the plane at right angles to c. Along c they cost 0.064 meV per magnetic atom more, so K = −0.40 MJ/m³, to within about 0.06 from the k-points and how they are summed.", "In meV per magnetic atom, the energy along a less that along c is made of −0.056 from spin–orbit coupling in second variation with smearing, −0.013 from removing the smearing and +0.005 from the dipolar fields between the atoms (without a sample's shape). Half the change in each element's spin–orbit energy is Zr +0.007, V +0.000, Fe −0.063. That splits what two elements cause together equally between them, and would add up to the first part if second order were exact.", "Orbital moments are means over a site's atoms, projected on orthogonalised (Löwdin) atomic orbitals, in second variation, and positive where parallel to the atom's spin.", "As a magnet it has no easy axis, and so no magnetic hardness.", "The dipolar part is summed over the spin density of the run without spin–orbit coupling. It leaves out each atom's field on itself, taking an atom to be all the points that lie nearest to it.", "In its projected form, r²SCAN sees the spin density only along the direction that is being tested, so a tilt of the spins away from that direction has no exchange field.", "The finest k-mesh has 2,304 points. The directions' energies are summed on it by tetrahedra, which have no smearing but converge more slowly with the k-mesh. The density, the spin and orbital moments and the elements' shares have a Gaussian smearing of 0.1 eV. The PAW data and the cutoff, of 561 eV, are the defaults of the DFT code.", "The remaining notes are on the crystal's structure and ground state.", "The magnetic order is undecided, since the lowest states are too close to rank with confidence."]}, "run_times": {"this_property": ["r²SCAN single point (8 atoms, 288 k-points, spin-polarised): 23 s on 4 vCPUs (Intel Xeon).", "NumPy and SciPy, dipolar sum over the spin density: 4 s on 4 vCPUs (Intel Xeon).", "r²SCAN single point with force-theorem magnetic anisotropy, continued from the converged state (8 atoms, 288 k-points, 2,304-point k-mesh for the non-self-consistent bands, spin-polarised): 2.7 min on 4 vCPUs (Intel Xeon).", "Together these used 13 vCPU-minutes."]}}